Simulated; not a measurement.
{"formula": "C12H28N12O2", "space_group": "P-1", "property": "Bader charges", "method": {"name": "r²SCAN+rVV10, with Bader's analysis of the density", "program": "our DFT code", "known_error": "In our tests on over 100 crystals, our DFT code's and VASP's mean charges of an element differed by 0.01 e in the median, and by about 0.3 e at most, in perchlorates, where our DFT code's match a calculation with all the electrons."}, "notes": ["Sites are numbered by element in the order of the structure's list, and are given only where an element's atoms differ by 0.05 e or more.", "A Bader charge is not an oxidation state: in a salt it's usually smaller, and in an alloy it also counts how the atoms share the space.", "Our own script averages the atoms' charges, and gives any maximum of the density on a bond between two like atoms of a non-metal or metalloid to those atoms.", "The remaining notes are on the crystal's structure and ground state.", "In a crystal of molecules, the gap in r²SCAN+rVV10 was typically 35 to 45% narrower than by G₀W₀ in our tests."], "values": {"mean_charges_e": {"C": 0.48, "H": 0.11, "O": -1.19, "N": -0.55}, "charges_of_unlike_sites_e": {"C1": 0.55, "C2": 0.24, "C3": 0.24, "C4": 0.24, "C5": 0.21, "C6": 1.43, "H1": 0.02, "H2": 0.06, "H3": 0.07, "H4": 0.08, "H5": 0.04, "H6": 0.09, "H7": 0.08, "H8": 0.1, "H9": 0.08, "H10": 0.08, "H11": 0.62, "H12": 0.11, "H13": 0.08, "H14": 0.07, "N1": -1.04, "N2": -0.16, "N3": -0.71, "N4": -0.18, "N5": -0.52, "N6": -0.7}, "mean_basin_volumes_Å3": {"C": 7.8, "H": 5.5, "O": 15.7, "N": 12.7}}, "structure": {"cell": {"a": 5.386, "b": 8.203, "c": 10.197, "alpha": 78.97, "beta": 85.45, "gamma": 80.03}, "sites": [["C", "2i", 0.0178, 0.2781, 0.0683], ["C", "2i", 0.1178, 0.8645, 0.6637], ["C", "2i", 0.147, 0.3164, 0.1822], ["C", "2i", 0.1886, 0.2685, 0.4239], ["C", "2i", 0.1924, 0.5616, 0.6704], ["C", "2i", 0.4569, 0.8904, 0.1617], ["H", "2i", 0.0109, 0.1429, 0.0811], ["H", "2i", 0.0261, 0.027, 0.3269], ["H", "2i", 0.085, 0.2566, 0.5204], ["H", "2i", 0.0976, 0.4525, 0.6804], ["H", "2i", 0.14, 0.3108, 0.9789], ["H", "2i", 0.1773, 0.4469, 0.1638], ["H", "2i", 0.2102, 0.8785, 0.5642], ["H", "2i", 0.2555, 0.8472, 0.7392], ["H", "2i", 0.279, 0.3801, 0.4061], ["H", "2i", 0.288, 0.5866, 0.5722], ["H", "2i", 0.2977, 0.6683, 0.0165], ["H", "2i", 0.3217, 0.5452, 0.7499], ["H", "2i", 0.327, 0.1561, 0.4184], ["H", "2i", 0.3297, 0.2348, 0.1923], ["O", "2i", 0.2276, 0.6279, 0.9444], ["N", "2i", 0.0052, 0.2886, 0.3171], ["N", "2i", 0.2992, 0.6915, 0.2844], ["N", "2i", 0.3359, 0.7612, 0.1577], ["N", "2i", 0.3954, 0.7752, 0.3628], ["N", "2i", 0.4671, 0.9925, 0.9435], ["N", "2i", 0.4963, 0.9004, 0.2881]], "relaxed_in": "r²SCAN+rVV10", "starting_structure": "a measured one from the Crystallography Open Database"}, "ground_state": {"method": "r²SCAN+rVV10", "program": "our DFT code", "energy_above_hull_meV_per_atom": 260, "magnetic_order": "none"}, "notes_on_the_results": {"notes": ["The remaining notes are on the crystal's structure and ground state.", "Its volume ends 6% smaller than in the measured structure from which it began. The calculation leaves out thermal and zero-point expansion."]}, "run_times": {"this_property": ["Our DFT code, r²SCAN+rVV10 single point with Bader charges (54 atoms, 96 k-points): 30 s on 16 vCPUs (AMD EPYC)."]}}